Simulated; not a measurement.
{"formula": "MnScSn2Te5", "space_group": "Cmc2_1", "property": "orbital make-up of the electronic states", "method": {"name": "r²SCAN+rVV10, with Löwdin's projections of the states", "program": "our DFT code", "known_error": "In our tests on 61 crystals, our DFT code and VASP agreed within 0.05 eV on a centre and 1 point on a share nine times in ten, but another choice of orbitals often changes a share by 10 to 60% of itself, and typically moves a centre by 0.1 eV, or by 0.3 for an early metal's d and 0.7 for a metal's p."}, "notes": ["Our DFT code projects the states on free atoms' orbitals, made orthogonal by Löwdin's method, and our own script averages over energy, so counts and shares are approximate.", "A shell's centre is the mean energy of the middle 80% of its filled states, over all its element's atoms, and its marks are the means around their 10% and 90% points. Its count includes its share of the bonds, so a formally empty shell has one too.", "Energies are from the Fermi level, and states are counted down to −12 eV, or −17 for Sc 3d, Sn 5s, Sn 5p, Te 5s and Te 5p. A shell may have gaps between its marks, so its centre is a mean and needn't be a level. Weight in a distant band can pull a mark far out, and the centre too.", "Densities of states are of both spins, and are converged to about 5%, except beside narrow peaks and in dips. Those at the Fermi level are averaged over about 0.1 eV, so beside a steep edge they take in its tail.", "The rest of the states lies in shells that aren't named, such as most elements' outer s, or in no orbital, as between the atoms. Most metals' empty p shells aren't projected on, so their neighbours' counts and shares take in part of that weight.", "The d shell of Sc is wide enough to take in part of the neighbours' states, so its weight in the filled states and at the Fermi level can be too high.", "These states are calculated without spin–orbit coupling, which would split Sn 5p and Te 5p.", "The remaining notes are on the crystal's structure and ground state.", "r²SCAN+rVV10 can give a metal moments that are too large, or that the real one lacks, and can choose the wrong order."], "caution": "The crystal's structure or ground state is in some doubt; see the notes after the results.", "structure": {"cell": {"a": 4.181, "b": 19.306, "c": 13.928}, "sites": [["Mn", "4a", 0, 0.0802, 0], ["Sc", "4a", 0, 0.2987, 0.3911], ["Sn", "4a", 0, 0.3353, 0.7294], ["Sn", "4a", 0, 0.429, 0.0449], ["Te", "4a", 0, 0.0006, 0.1559], ["Te", "4a", 0, 0.1491, 0.3785], ["Te", "4a", 0, 0.1863, 0.7472], ["Te", "4a", 0, 0.2139, 0.0395], ["Te", "4a", 0, 0.4595, 0.3909]], "relaxed_in": "r²SCAN+rVV10", "starting_structure": "a calculated one from the Alexandria database"}, "values": {"filled_shells": {"Mn 3d": {"electrons_per_atom": 5.4, "centre_eV": -3.17, "lower_mark_eV": -4.0, "upper_mark_eV": -1.3}, "Sc 3d": {"electrons_per_atom": 1.7, "centre_eV": -1.92, "lower_mark_eV": null, "upper_mark_eV": -0.7}, "Sn 5s": {"electrons_per_atom": 1.8, "centre_eV": -5.95, "lower_mark_eV": -9.4, "upper_mark_eV": -1.1}, "Sn 5p": {"electrons_per_atom": 2.0, "centre_eV": null, "lower_mark_eV": null, "upper_mark_eV": -0.9}, "Te 5s": {"electrons_per_atom": 1.8, "centre_eV": -10.86, "lower_mark_eV": -11.7, "upper_mark_eV": -7.5}, "Te 5p": {"electrons_per_atom": 4.5, "centre_eV": -2.26, "lower_mark_eV": -4.6, "upper_mark_eV": -0.7}}, "states_at_the_fermi_level_per_eV_per_atom": 0.3, "mean_states_per_eV_per_atom_in_ranges_from_the_fermi_level": {"−1.5 to 0 eV": 0.75, "−0.3 to 0 eV": 0.36, "0 to 0.3 eV": 0.27, "0 to 1.5 eV": 0.13}, "shares_at_the_fermi_level_percent": {"Te 5p": 67, "Sn 5s": 9, "Sn 5p": 8, "Mn 3d": 7, "Sc 3d": 5, "Te 5s": 1, "the rest": 3}, "states_at_the_fermi_level_per_eV_per_atom_of_its_element": {"Mn 3d": 0.18, "Sc 3d": 0.13, "Sn 5s": 0.13, "Sn 5p": 0.11, "Te 5s": 0.004, "Te 5p": 0.36}}, "ground_state": {"method": "r²SCAN+rVV10", "program": "our DFT code", "energy_above_hull_meV_per_atom": 73, "magnetic_order": "ferromagnetic", "kind_of_order_is_decided_in_this_method": false}, "notes_on_the_results": {"notes": ["Part of Sn 5p lies far down, among the s bands, which pull its lower mark down to −10.2 eV, and can pull its centre too, which comes out at −3.31 eV, so neither is given as a value.", "Part of Sc 3d lies far down, among the s bands, which pull its lower mark down to −6.8 eV, so that isn't given as a value.", "Within 1.5 eV of the Fermi level the density of states, per eV and atom and averaged over about 0.1 eV, is highest (1.11) at −1.40 eV. Unaveraged, it is under 0.002, as in a gap or a very light band, from about +0.73 to +1.13 eV.", "The remaining notes are on the crystal's structure and ground state.", "The magnetic order is undecided, since the lowest states are too close to rank with confidence."]}, "run_times": {"this_property": ["Our DFT code, r²SCAN+rVV10 single point with density of states (18 atoms, 243 k-points, 1,280-point k-mesh for the density of states, spin-polarised): 12 min on 16 vCPUs (AMD EPYC)."]}}